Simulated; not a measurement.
{"guest": "In", "face": "θ-CuAl₂(001)", "about": "In in place of Cu, from the face inwards. That bears on whether it gathers at the face of a growing film of CuAl2, or is buried in it. The face was cut from the crystal with a = 6.04, c = 4.87 Å, with Al outermost.", "method": "Plane-wave PAW DFT in VASP 6.6.1, with its usual datasets at 450 eV. rev-vdW-DF2 made the structures, from the proposals of the learned potential PET-MAD. RPBE, BEEF-vdW and r²SCAN+rVV10 are single points on those, with all lengths scaled to each one's own lattice. The face is an ideal one, in a small cell with no other defect, and energies are electronic unless they say otherwise. The slab is Al48Cu20, 11.9 Å thick with its lowest 24 atoms held, in a cell of 0.73 nm² by 25.7 Å. Its k-mesh is 3×3 for structures and 4×4 shifted for energies, which are extrapolated from a Gaussian smearing of 0.2 eV, and have a dipole correction. The slab's runs have no spin, and each state was tested for a magnet from one start in rev-vdW-DF2. Against rev-vdW-DF2's, lengths are +1.1% in RPBE, +0.4% in BEEF-vdW, -1.1% in r²SCAN+rVV10. The guest is counted from InH3 less 3/2 H2, in the gas, and the atom that it replaces from solid Cu, which needn't be in equilibrium with this compound.", "search": "One Cu atom was replaced in each of 2 of its planes. At each site, PET-MAD relaxed 32 starts up to 1.5 Å off the site, and DFT the lowest one or two that stayed within 2.4 Å of it and left the other atoms on theirs. Any structure in which whole planes of the film had slid was set aside, even if lower, since these values are for the unfaulted film. The guest may be lower between the atoms, on top of the face, or where a neighbour has filled the site, none of which is sought here, and nor is any barrier.", "known_errors": ["Our check against measurements, mostly quoted ones, had only lone atoms in pure metals, with no halogen and only two on a lattice site. It added the interstitials' zero-point energies. For the deepest H's energy against the enthalpy of solution in the bulk, in 14 cases (H), rev-vdW-DF2 was off by a mean 0.11 eV (24% of their mean size), and by 21% in the changes between them, which met our mark. The first figure is 42% in RPBE, 52% in BEEF-vdW and 23% in r²SCAN+rVV10. For the face's state against the deepest, beside the enthalpy of segregation, in 15 cases (C, S, Si and H), rev-vdW-DF2 was off by a mean 0.29 eV (23% of their mean size), and by 56% in the changes between them, which missed our mark. The first figure is 25% in RPBE, 25% in BEEF-vdW and 30% in r²SCAN+rVV10. Those on a lattice site were off by 0.70 eV (50%) and 0.75 eV (79%), against measurements that we had marked beforehand as weak.", "In random samples, the differences between a case's states and tops moved by a mean 0.01 eV (1% of their mean size) and at most 0.10 eV, in 174 cases, with two more k-points each way in rev-vdW-DF2. Lone atoms' formation energies then moved by a mean 0.01 eV (1% of their mean size) and at most 0.14 eV, in 171 cases. The Bader charges' grid wasn't tested.", "Our DFT code, a second code with its own datasets, differed on the energies between states and tops by a mean 0.02 eV (1% of their mean size) and at most 0.14 eV, in 122 cases, and in r²SCAN+rVV10 by a mean 0.02 eV (1% of their mean size) and at most 0.15 eV, in 122 cases. It didn't repeat the formation energies.", "On lattice sites, a larger slab moved those differences in rev-vdW-DF2 by a mean 0.11 eV (13% of their mean size) and at most 0.53 eV, in 18 cases, and the formation energies by a mean 0.09 eV (5% of their mean size) and at most 0.59 eV, in 20 cases.", "Between the atoms, a larger slab moved those differences in rev-vdW-DF2 by a mean 0.08 eV (4% of their mean size) and at most 0.37 eV, in 9 cases, and the formation energies by a mean 0.05 eV (4% of their mean size) and at most 0.20 eV, in 9 cases.", "With three times the starts, on the same potential, 1 of 119 states and 1 of 15 tops were new or over 0.05 eV lower."], "sites": [{"site_under_the_outermost_atoms_Å": 1.0, "the_guest_lies": "beside or over the vacancy, rather than in it", "formation_energy_eV": {"rev-vdW-DF2": -1.36, "RPBE": -1.0, "BEEF-vdW": -1.25, "r²SCAN+rVV10": -1.2, "range": "0.36 eV, 30% of their mean size", "signs": "agree"}, "energy_over_that_at_3.5_Å_eV": {"rev-vdW-DF2": -1.15, "RPBE": -1.23, "BEEF-vdW": -1.25, "r²SCAN+rVV10": -1.32, "range": "0.17 eV, 14% of their mean size", "signs": "agree"}, "in_rev-vdW-DF2": {"move_off_the_site_Å": 2.07, "height_over_the_clean_face's_outermost_atoms_Å": 1.09, "nearest_neighbours_Å": {"Al": [2.75, 2.75, 2.75, 2.75]}, "bader_charge_e": -0.57, "largest_move_of_a_film_atom_Å": 0.33, "it_and_its_neighbours_Å": "In 0.00 0.00 1.09; Al -1.07 2.33 0.09; Al -2.33 -1.07 0.09; Al 2.33 1.06 0.09; Al 1.07 -2.33 0.09"}}, {"site_under_the_outermost_atoms_Å": 3.5, "the_guest_lies": "in the site", "formation_energy_eV": {"rev-vdW-DF2": -0.22, "RPBE": 0.23, "BEEF-vdW": 0.0, "r²SCAN+rVV10": 0.12, "range": "0.45 eV, 316% of their mean size", "signs": "differ"}, "in_rev-vdW-DF2": {"move_off_the_site_Å": 0.23, "height_over_the_clean_face's_outermost_atoms_Å": -3.24, "nearest_neighbours_Å": {"Cu": [2.6, 2.67], "Al": [2.73, 2.74, 2.74, 2.74, 2.83, 2.83, 2.83, 2.83]}, "bader_charge_e": -1.15, "largest_move_of_a_film_atom_Å": 0.42, "it_and_its_neighbours_Å": "In 0.00 0.00 -3.24; Cu 0.00 0.01 -5.84; Cu -0.01 0.02 -0.56; Al 0.84 -2.32 -2.06; Al 2.31 0.84 -2.03; Al -2.32 -0.83 -2.04; Al -0.85 2.32 -2.04; Al -0.85 -2.23 -4.75; Al 2.24 -0.84 -4.75; Al -2.24 0.85 -4.74; Al 0.84 2.24 -4.75"}}], "run_times": ["rev-vdW-DF2 single points on a crystal at several volumes in VASP, 2 runs (1 to 6 atoms): 406 to 532 s each on 16 vCPUs (AMD EPYC).", "RPBE single points on a crystal at several volumes in VASP, 2 runs (1 to 6 atoms): 24 to 125 s each on 16 vCPUs (AMD EPYC).", "BEEF-vdW single points on a crystal at several volumes in VASP, 2 runs (1 to 6 atoms): 333 to 625 s each on 16 vCPUs (AMD EPYC).", "r²SCAN+rVV10 single points on a crystal at several volumes in VASP, 2 runs (1 to 6 atoms): 81 to 693 s each on 16 vCPUs (AMD EPYC).", "a search with the learned potential PET-MAD, 3 runs (68 atoms): 65 to 87 s each on 16 vCPUs (AMD EPYC).", "rev-vdW-DF2 relaxation of a slab in VASP, with the learned potential PET-MAD choosing the steps, 4 runs (68 atoms): 495 to 927 s each on 16 vCPUs (AMD EPYC, Intel Xeon).", "rev-vdW-DF2 single point on a slab in VASP, with Bader's charges by critic2, 3 runs (68 atoms): 418 to 496 s each on 16 vCPUs (AMD EPYC, Intel Xeon).", "RPBE, BEEF-vdW and r²SCAN+rVV10 single points on a slab in VASP, 3 runs (68 atoms): 1,258 to 2,288 s each on 16 vCPUs (AMD EPYC).", "rev-vdW-DF2 test for spin in VASP, 3 runs (68 atoms): 1,325 to 7,386 s each on 16 vCPUs (AMD EPYC, Intel Xeon).", "rev-vdW-DF2 relaxation of a molecule, and its single points in four functionals, in VASP, 2 runs (2 to 4 atoms): 132 to 344 s each on 16 vCPUs (AMD EPYC)."]}